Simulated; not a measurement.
{"formula": "Ba2In2O5", "space_group": "I-42m", "property": "relaxed structure and formation energy", "method": {"name": "r²SCAN", "program": "dft", "known_error": "On oxides and halides in our tests, it missed measured formation enthalpies by 0.07 eV per atom and volumes by 1% on average. Its competing phases and elements may have used any of our builds. Put on one zero, their energies agreed within 0.13 meV per atom in nine of ten, but about one magnetic run in fifty ended in another state."}, "notes": ["A learned potential took the relaxation's first steps, and DFT finished it. No distortion of lower symmetry was looked for, except any that an order of spins or orbitals brings, so the crystal may be unstable against one.", "The hull is built from a list of measured and predicted phases of these elements, in the same method. Most of those were relaxed by a learned potential and then loosely by DFT, which in a few left the potential's cell as it was.", "A label such as O1 counts that element's sites, in the structure's order.", "The formation energy is relative to bcc Ba, tetragonal In and O₂ molecules.", "The gap of an oxide of Zn, Cd, In or tetravalent Sn in r²SCAN is often half the real one."], "values": {"formation_energy_eV_per_atom": -2.248, "energy_above_hull_meV_per_atom": 71, "cohesive_energy_eV_per_atom": 4.81, "band_gap_eV": 2.03, "gap_is_direct": false, "least_direct_gap_eV": 2.37, "density_g_per_cm3": 6.2, "volume_Å3_per_atom": 17.39, "magnetic_order": "none", "dimensions_of_bonding": 3, "is_polar": false, "nearest_neighbours_Å": {"In–O": 2.05, "Ba–O": 2.67}, "neighbours": {"Ba": "6 O (4 at 2.67 and 2 at 2.91 Å) [4 more O at 3.59 Å]", "In": "5 O (2 at 2.05, 1 at 2.06 and 2 at 2.29 Å)", "O1": "2 In at 2.06 Å (180° apart) and 4 Ba at 2.91 Å", "O2": "2 In at 2.05 and 2.29 Å (145° apart) and 2 Ba at 2.67 Å"}, "shortest_distances_of_other_pairs_Å": {"Ba–In": 3.56}, "lowest_mixture_of_other_formulas": [{"formula": "Ba3In2O6", "space_group": "I4/mmm", "share_of_atoms": 0.611, "formation_energy_eV_per_atom": -2.413, "structure_is_from": "the Materials Project"}, {"formula": "BaIn2O4", "space_group": "P2_1/m", "share_of_atoms": 0.389, "formation_energy_eV_per_atom": -2.17, "structure_is_from": "OQMD"}], "energy_above_that_mixture_meV_per_atom": 71}, "measured": ["Measured on Ba2In2O5 (Ima2): optical gap 2.94 eV (at an unstated temperature, by diffuse reflectance spectroscopy, on a polycrystal).", "Measured on Ba2In2O5 (Ima2): volume 16.97 Å³/atom (diffraction)."], "structure": {"cell": {"a": 5.813, "c": 9.261}, "sites": [["Ba", "4c", 0, 0.5, 0], ["In", "4e", 0, 0, 0.2228], ["O", "2a", 0, 0, 0], ["O", "8i", 0.2252, 0.2252, 0.3172]], "relaxed_in": "r²SCAN", "before_relaxation": {"source": "a calculated one from the Alexandria database", "space_group": "I-42m", "cell": {"a": 5.875, "c": 9.464}, "sites": [["Ba", "4c", 0, 0.5, 0], ["In", "4e", 0, 0, 0.2218], ["O", "2a", 0, 0, 0], ["O", "8i", 0.2226, 0.2226, 0.3206]]}}, "notes_on_the_results": {"notes": ["Through its 6 O, Ba shares edges with 4 Ba and 4 In, and corners with 2 Ba (Ba–O–Ba 180°) and 4 In. Through its 5 O, In shares edges with 4 Ba, and corners with 4 Ba and 5 In (In–O–In 145 to 180°).", "Another structure of this formula, one from the Materials Project in space group Ima2, lies 70 meV per atom below the crystal. That structure has a formation energy of −2.317 eV per atom and 17.0 Å³ per atom, and is listed with 18 atoms in its primitive cell. On its own mesh of k-points, that structure's gap is 1.4 eV in r²SCAN. The Materials Project or the COD lists a sample in that space group.", "No moments survive from a start with parallel spins.", "The band gap is indirect, from the zone-boundary point k = (0, 0, 1) to Γ. The least direct gap lies at Γ. Here k is in the reciprocal axes of the conventional cell."]}, "run_times": {"relaxation_and_ground_state": ["The learned potential PET-MAD, first guess at the structure, which DFT may not use (9 atoms): 12 s on 4 vCPUs (AMD EPYC).", "r²SCAN single point, 2 runs (9 atoms): 11 s (75 k-points, spin-polarised) and 11 s (245 k-points) on 4 vCPUs (AMD EPYC).", "r²SCAN relaxation (9 atoms, 75 k-points, 6 steps): 12 s on 4 vCPUs (AMD EPYC).", "r²SCAN single point with band energies, 3 runs (9 atoms, 75 k-points): from 6 s (bands at 6 k-points) to 13 s (bands at 60 k-points) on 4 vCPUs (AMD EPYC), summing to 28 s.", "Together these used 4.9 vCPU-minutes."]}}